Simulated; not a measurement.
{"formula": "PdCrSbO6", "space_group": "P4_2nm", "property": "surface energy and band edges", "of": {"face": "(1 1 0)", "termination": "3 O, with Pd2Cr2Sb2O6 at 1.25 Å beneath it as cut"}, "method": {"name": "r²SCAN+U (U = 1 eV on Cr) on a slab", "program": "dft", "known_error": "Magnets with a gap are untested, and on ten faces of other crystals ionisation energies were on average 0.8 eV too low in r²SCAN and 0.4 eV off in HSE06, and up to 1.7 and 1.1 too low. No slab in those tests had a U."}, "notes": ["The slab was started in the crystal's magnetic order, and no other was tried at the face.", "The band edges are the crystal's own, and leave out the face's states in the gap.", "The moments are sizes, for each element's outermost atoms, however deep those lie. Each is within a sphere whose radius is about 0.4 of its atom's shortest bond, so a change in that bond at the face changes the value by that alone.", "The cut breaks 3.3 Cr–O (1.97 Å), 3.3 Pd–O (1.99 Å) and 3.3 Sb–O (1.99 Å) bonds per nm², for the two new faces together.", "With a U, the d or f electrons at a face may have several states, and no other was sought.", "The slab is bare and stoichiometric. A learned potential (PET-OMat) chose its cut and starting positions, from which r²SCAN+U relaxed it, with its middle held. A reconstruction may have been missed.", "The values leave out spin–orbit coupling.", "The remaining notes are on the crystal's structure and ground state.", "In our tests on oxides, the gap in r²SCAN with a U missed measured ones by 0.5 eV on average, and was about as often too wide as too narrow.", "r²SCAN+U can choose the wrong magnetic order, or give one to a crystal that really has none."], "values": {"surface_energy_J_per_m2": 1.15, "ionisation_energy_eV": 6.94, "electron_affinity_eV": 6.15, "gap_at_face_eV": 0.64, "empty_surface_states_below_conduction_bottom_eV": 0.16, "tensile_surface_stress_averaged_over_directions_N_per_m": 1.6, "outer_atoms_move_out_from_slab_middle_A": {"O": 0.0}, "moment_within_spheres_of_topmost_atoms_μB": {"Cr": {"least": 1.69, "greatest": 2.3}}, "their_moment_within_spheres_in_the_crystal_μB": {"Cr": 2.38}}, "structure": {"cell": {"a": 4.572, "c": 9.241}, "sites": [["Pd", "2a", 0, 0, 0], ["Cr", "2a", 0, 0, 0.333], ["Sb", "2a", 0, 0, 0.6658], ["O", "4c", 0.1925, 0.1925, 0.1689], ["O", "4c", 0.1924, 0.1924, 0.4993], ["O", "4c", 0.1946, 0.1946, 0.8315]], "relaxed_in": "r²SCAN+U (U = 1 eV on Cr)", "starting_structure": "a calculated one from the Alexandria database", "slab": {"atoms": 216, "thickness_A": 19.4, "surface_cell": {"a": 6.47, "b": 18.48, "gamma": 90.0}}}, "ground_state": {"method": "r²SCAN+U", "program": "dft", "energy_above_hull_meV_per_atom": 7, "magnetic_order": "antiferromagnetic"}, "notes_on_the_results": {"notes": ["HSE06 wasn't run on this slab, and so gives no band edges, but it gives the crystal a gap of 2.13 eV."]}, "run_times": {"this_property": ["The learned potential PET-OMat, first guess at the structure, which DFT may not use (36 atoms): 10 s on 4 vCPUs (AMD EPYC).", "The learned potential PET-OMat, screening and relaxations of candidate slabs, 6 runs: from 9 s (at most 96 atoms) to 9.3 min (at most 200 atoms, 9 faces) on 16 vCPUs (AMD EPYC), summing to 20 min.", "r²SCAN+U relaxation in a fixed cell, 5 runs (spin-polarised, cell with vacuum): from 3.7 min (108 atoms, 9 k-points, 7 steps) to 9.8 min (180 atoms, 9 k-points, 6 steps) on 16 vCPUs (AMD EPYC), summing to 31 min.", "r²SCAN+U relaxation in a fixed cell, 2 runs (spin-polarised, cell with vacuum): 8.1 min (216 atoms, 8 k-points, 7 steps) and 29 min (180 atoms, 16 k-points, 5 steps) on 32 vCPUs (Intel Xeon).", "r²SCAN+U single point, 13 runs (spin-polarised): from 38 s (36 atoms, 96 k-points) to 11 min (216 atoms, 10 k-points, cell with vacuum) on 16 vCPUs (AMD EPYC), summing to 54 min.", "r²SCAN+U single point, 3 runs (180 atoms, 36 k-points, spin-polarised, cell with vacuum): 9.3 to 13 min each on 32 vCPUs (AMD EPYC), summing to 32 min.", "r²SCAN+U single point with band energies, 3 runs (spin-polarised): from 18 s (36 atoms, 75 k-points, bands at 1 k-point) to 19 min (216 atoms, 10 k-points, bands at 10 k-points, cell with vacuum) on 16 vCPUs (AMD EPYC), summing to 32 min.", "r²SCAN+U single point with band energies (36 atoms, 32 k-points, bands at 1 k-point, spin-polarised): 27 s on 4 vCPUs (AMD EPYC).", "r²SCAN+U single point with band energies (180 atoms, 36 k-points, bands at 12 k-points, spin-polarised, cell with vacuum): 17 min on 32 vCPUs (AMD EPYC).", "HSE06 single point with band energies (36 atoms, 32 k-points, bands at 3 k-points, spin-polarised): 49 s on 32 vCPUs (AMD EPYC).", "HSE06 single point (108 atoms, 4 k-points, spin-polarised, cell with vacuum): 11 min on 16 vCPUs (AMD EPYC).", "HSE06 single point (108 atoms, 6 k-points, spin-polarised, cell with vacuum): 49 min on 32 vCPUs (Intel Xeon).", "Together these used 112 vCPU-hours.", "These runs were for 4 cuts of its faces together."]}}